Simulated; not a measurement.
{"formula": "NpAsS", "space_group": "P2_1/m", "property": "relaxed structure and formation energy", "method": {"name": "r²SCAN", "program": "dft", "known_error": "On compounds of Pa to Cm in our tests, with or without rVV10, it missed over 50 measured formation enthalpies by 0.07 to 0.08 eV per atom and 147 volumes by 2.2% on average."}, "notes": ["A learned potential took the relaxation's first steps, and DFT finished it. No distortion of lower symmetry was looked for, except any that an order of spins or orbitals brings, so the crystal may be unstable against one.", "The values with spin–orbit coupling rest on a further run, with no atom moved and the spins started along c. All the others leave it out. With Pa to Cm we haven't tested the coupling's effect on the formation energy against measurement, and it can differ much between functionals and between programs.", "The hull is built from a list of measured and predicted phases of these elements, in the same method. Most of those were relaxed by a learned potential and then loosely by DFT, which in a few left the potential's cell as it was.", "In our tests the cohesive energies of Th to Cm missed by up to 1 eV per atom.", "The states at the Fermi level are averaged over about 0.1 eV.", "A partly filled 5f shell has several states in r²SCAN, and a calculation can end in one that is up to 0.1 eV per atom above the lowest, with another gap and another ranking of the magnetic orders. In our tests, r²SCAN's volumes for metals with moments on uranium, plutonium or americium ran from 6% too small to 15% too large. An order of the 5f electrons can distort a crystal far more here than it really does: in our tests it strained a cubic one by 3.5%.", "The moments on neptunium are the spins alone, without the orbital moment, which opposes the spin and is usually as large or larger. The real moments on neptunium, and their order, may be quite different, and in many such metals they vanish.", "Neptunium has no stable isotope, so this crystal is radioactive.", "r²SCAN can give a metal moments that are too large, or that the real one lacks, and can choose the wrong order."], "caution": "Some of these results are doubtful; see the notes after them.", "structure": {"cell": {"a": 3.946, "b": 3.898, "c": 8.544, "beta": 90.72}, "sites": [["Np", "2e", 0.2397, 0.25, 0.29], ["As", "2e", 0.7108, 0.25, 0.005], ["S", "2e", 0.2545, 0.25, 0.6299]], "relaxed_in": "r²SCAN", "before_relaxation": {"source": "a calculated one from the Materials Project", "space_group": "P4/nmm", "origin_choice": 2, "cell": {"a": 3.888, "c": 8.494}, "sites": [["Np", "2c", 0.25, 0.25, 0.2863], ["As", "2a", 0.75, 0.25, 0], ["S", "2c", 0.25, 0.25, 0.6307]]}}, "values": {"formation_energy_eV_per_atom": -1.648, "energy_above_hull_meV_per_atom": 0, "cohesive_energy_eV_per_atom": 5.04, "band_gap_eV": 0.0, "states_at_fermi_level_per_eV_per_atom": 0.11, "unenhanced_sommerfeld_coefficient_mJ_per_K2_per_mol_of_atoms": 0.26, "density_g_per_cm3": 8.7, "volume_Å3_per_atom": 21.9, "magnetic_order": "ferromagnetic", "kind_of_order_is_decided_in_this_method": false, "net_moment_μB_per_formula_unit": 3.96, "formation_energy_with_spin_orbit_eV_per_atom": -1.589, "band_gap_with_spin_orbit_eV": 0.0, "states_at_fermi_level_with_spin_orbit_per_eV_per_atom": 0.15, "dimensions_of_bonding": 3, "is_polar": false, "nearest_neighbours_Å": {"As–As": 2.56, "Np–S": 2.85}, "neighbours": {"Np": "5 S (2 at 2.85, 2 at 2.87 and 1 at 2.90 Å) and 4 As (1 at 3.08 and 3 at 3.19 Å)", "As": "4 As (2 at 2.56 and 2 at 3.00 Å, the nearest two 99° apart) and 4 Np (1 at 3.08 and 3 at 3.19 Å)", "S": "5 Np (2 at 2.85, 2 at 2.87 and 1 at 2.90 Å)"}, "shortest_distances_of_other_pairs_Å": {"Np–Np": 3.9}, "lowest_mixture_of_other_formulas": [{"formula": "Np2As3S", "space_group": "P4mm", "share_of_atoms": 0.5, "formation_energy_eV_per_atom": -1.259, "structure_is_by_analogy": true}, {"formula": "Np2S3", "space_group": "Pnma", "share_of_atoms": 0.417, "formation_energy_eV_per_atom": -2.181, "structure_is_from": "the Materials Project"}, {"formula": "As", "share_of_atoms": 0.083}], "energy_above_that_mixture_meV_per_atom": -110}, "notes_on_the_results": {"notes": ["The crystal's relaxation began in space group P4/nmm with 6 atoms in the primitive cell, and didn't keep that symmetry.", "Through its 4 As and 5 S, Np shares faces with 4 Np, edges with 8 Np, and corners with 4 Np.", "The formation energy is relative to α-Np, black As (not its usual form) and orthorhombic S₈.", "Another structure of this formula, one from the Materials Project in space group P2_1/m too, lies 5 meV per atom above the crystal, which counts as a tie, and has nearly the same volume.", "The relaxed crystal is itself among the listed phases, one from our own calculations.", "The magnetic order is undecided, since the lowest states are too close to rank with confidence.", "Its electrons could fill whole bands, but these overlap the next by at least 0.75 eV. DFT can miss strong correlation in the 5f bands of neptunium, so the real states at the Fermi level may be quite different."]}, "run_times": {"relaxation_and_ground_state": ["r²SCAN single point, 7 runs (spin-polarised): from 27 s (6 atoms, 72 k-points) to 56 s (6 atoms, 384 k-points, light settings) on 4 vCPUs, summing to 4.7 min.", "r²SCAN single point, 9 runs (spin-polarised): from 16 s (12 atoms, 192 k-points, light settings) to 2.9 min (12 atoms, 336 k-points) on 16 vCPUs (AMD EPYC), summing to 10 min.", "r²SCAN relaxation, 5 runs (spin-polarised): from 42 s (6 atoms, 300 k-points, 8 steps) to 4.2 min (12 atoms, 160 k-points, 12 steps) on 16 vCPUs (AMD EPYC), summing to 15 min.", "r²SCAN single point with band energies, 3 runs (6 atoms, 648 k-points, spin-polarised): from 46 s (bands at 30 k-points) to 58 s (bands at 458 k-points) on 16 vCPUs (AMD EPYC), summing to 2.6 min.", "r²SCAN single point with density of states (6 atoms, 144 k-points, 1,152-point k-mesh for the density of states, spin-polarised): 26 s on 16 vCPUs (AMD EPYC).", "r²SCAN+SOC single point with density of states (6 atoms, 144 k-points, 1,152-point k-mesh for the density of states): 2.3 min on 16 vCPUs (AMD EPYC).", "Together these used 8.5 vCPU-hours."]}}